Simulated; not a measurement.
{"formula": "CsBaVTe4", "space_group": "P2_1/m", "property": "relaxed structure and formation energy", "method": {"name": "r²SCAN+rVV10", "program": "dft"}, "notes": ["A learned potential took the relaxation's first steps, and DFT finished it. No distortion of lower symmetry was looked for, except any that an order of spins or orbitals brings, so the crystal may be unstable against one.", "The values with spin–orbit coupling rest on a further run, with no atom moved. All the others leave it out.", "The hull is built from a list of measured and predicted phases of these elements, in the same method. Most of those were relaxed by a learned potential and then loosely by DFT, which in a few left the potential's cell as it was.", "In our tests the cohesive energies of 22 transition metals missed by 0.4 eV per atom on average, and a compound carries its elements' errors in proportion.", "A label such as Te1 counts that element's sites, in the structure's order.", "The formation energy is relative to bcc Cs, bcc Ba, bcc V and trigonal Te.", "Our list of phases has no other structure of this formula, so none was compared.", "Without spin–orbit coupling, a narrow gap in r²SCAN+rVV10 of a compound of Sb, Te, Hg or Tl can be too wide as well as too narrow."], "caution": "Some of these results are doubtful; see the notes after them.", "structure": {"cell": {"a": 7.117, "b": 7.575, "c": 10.64, "beta": 108.09}, "sites": [["Cs", "2e", 0.2311, 0.25, 0.4054], ["Ba", "2e", 0.6821, 0.25, 0.9724], ["V", "2e", 0.1259, 0.25, 0.7931], ["Te", "2e", 0.1923, 0.25, 0.0398], ["Te", "2e", 0.7706, 0.25, 0.6657], ["Te", "4f", 0.2925, 0.5093, 0.7325]], "relaxed_in": "r²SCAN+rVV10", "before_relaxation": {"source": "a calculated one from the Alexandria database", "space_group": "P2_1/m", "cell": {"a": 7.33, "b": 7.695, "c": 10.984, "beta": 109.31}, "sites": [["Cs", "2e", 0.2185, 0.25, 0.4133], ["Ba", "2e", 0.6855, 0.25, 0.97], ["V", "2e", 0.1278, 0.25, 0.8028], ["Te", "2e", 0.1918, 0.25, 0.0432], ["Te", "2e", 0.7763, 0.25, 0.6735], ["Te", "4f", 0.2924, 0.5079, 0.7454]]}}, "values": {"formation_energy_eV_per_atom": -1.088, "energy_above_hull_meV_per_atom": 65, "cohesive_energy_eV_per_atom": 3.65, "band_gap_eV": 0.59, "gap_is_direct": false, "least_direct_gap_eV": 0.75, "density_g_per_cm3": 5.06, "volume_Å3_per_atom": 38.95, "magnetic_order": "none", "formation_energy_with_spin_orbit_eV_per_atom": -1.084, "band_gap_with_spin_orbit_eV": 0.57, "least_direct_gap_with_spin_orbit_eV": 0.74, "dimensions_of_bonding": 3, "is_polar": false, "nearest_neighbours_Å": {"V–Te": 2.47, "Ba–Te": 3.48, "Cs–Te": 3.81}, "neighbours": {"Cs": "10 Te (8 at 3.81 to 4.00 and 2 at 4.48 Å) and 1 V at 4.41 Å [1 more Te at 4.90 Å]", "Ba": "9 Te at 3.48 to 3.90 Å and 1 V at 3.82 Å", "V": "4 Te (1 at 2.47, 2 at 2.48 and 1 at 2.52 Å) [VTe₄ tetrahedron, angles 105 to 114°]", "Te1": "1 V at 2.52 Å, 4 Ba (1 at 3.48, 1 at 3.77 and 2 at 3.90 Å) and 1 Cs at 3.81 Å", "Te2": "1 V at 2.47 Å, 1 Ba at 3.51 Å and 3 Cs (2 at 3.86 and 1 at 3.98 Å)", "Te3": "1 V at 2.48 Å, 2 Ba at 3.59 and 3.70 Å and 3 Cs (1 at 3.90, 1 at 4.00 and 1 at 4.48 Å)"}, "lowest_mixture_of_other_formulas": [{"formula": "VTe2", "space_group": "Pa-3", "share_of_atoms": 0.429, "formation_energy_eV_per_atom": -0.547, "structure_is_by_analogy": true}, {"formula": "BaTe", "space_group": "Fm-3m", "share_of_atoms": 0.286, "formation_energy_eV_per_atom": -2.114, "structure_is_from": "the Materials Project"}, {"formula": "Cs2Te2", "space_group": "Pbam", "share_of_atoms": 0.286, "formation_energy_eV_per_atom": -1.103, "structure_is_from": "the Materials Project"}], "energy_above_that_mixture_meV_per_atom": 65}, "notes_on_the_results": {"notes": ["With a gap as narrow as this crystal's, r²SCAN+rVV10 can put the wrong valley lowest, as it does in Ge.", "Through its 9 Te, Ba shares faces with 2 Ba and 1 V, edges with 2 Ba and 3 V, and corners with 4 Ba. Through its 4 Te, V shares a face with 1 Ba, and edges with 3 Ba. That count leaves out Cs.", "No lower state came from starting with parallel spins.", "The band gap is indirect, from the zone-boundary point k = (0.5, 0, 0) to a point near k = (0.07, 0, 0.19). The least direct gap lies at a point near k = (0.37, 0, −0.19). Here k is in the reciprocal axes of the conventional cell."], "on_the_method": {"known_error": "On compounds with a large volume per atom in our tests, it missed measured formation enthalpies by 0.06 eV per atom and volumes by 1.7% on average. Its competing phases and elements may have used any of our builds. Put on one zero, their energies agreed within 0.13 meV per atom in nine of ten, but about one magnetic run in fifty ended in another state."}}, "run_times": {"relaxation_and_ground_state": ["The learned potential PET-OMat, first guess at the structure, which DFT may not use (14 atoms): 8 s on 4 vCPUs (Intel Xeon).", "r²SCAN+rVV10 single point, 3 runs (14 atoms): from 7 s (24 k-points, spin-polarised, light settings) to 13 s (96 k-points) on 16 vCPUs (Intel Xeon), summing to 33 s.", "r²SCAN+rVV10 single point, 2 runs (14 atoms, 24 k-points): 9 s (light settings) and 19 s on 4 vCPUs (Intel Xeon).", "r²SCAN+rVV10 relaxation, 2 runs (14 atoms): 19 s (72 k-points, 2 steps) and 28 s (36 k-points, 8 steps) on 16 vCPUs (Intel Xeon).", "r²SCAN+rVV10 single point with band energies, 3 runs (14 atoms, 54 k-points): from 13 s (bands at 11 k-points) to 22 s (bands at 108 k-points) on 16 vCPUs (Intel Xeon), summing to 53 s.", "r²SCAN+rVV10+SOC single point with band energies (14 atoms, 24 k-points, bands at 16 k-points): 31 s on 16 vCPUs (Intel Xeon).", "Together these used 46 vCPU-minutes."]}}